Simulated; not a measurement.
{"formula": "YbAmO4", "space_group": "R-3m", "property": "orbital make-up of the electronic states", "method": {"name": "r²SCAN, with Löwdin's projections of the states", "program": "our DFT code", "known_error": "In our tests on 61 crystals, our DFT code and VASP agreed within 0.05 eV on a centre and 1 point on a share nine times in ten, but another choice of orbitals often changes a share by 10 to 60% of itself, and typically moves a centre by 0.1 eV, or by 0.3 for an early metal's d and 0.7 for a metal's p."}, "notes": ["Our DFT code projects the states on free atoms' orbitals, made orthogonal by Löwdin's method, and our own script averages over energy, so counts and shares are approximate.", "A shell's centre is the mean energy of the middle 80% of its filled states, over all its element's atoms, and its marks are the means around their 10% and 90% points. Its count includes its share of the bonds, so a formally empty shell has one too.", "What a shell has below the lowest energy that is counted, as in the 2s bands of N, O and F, is left out, so its count can be short.", "Energies are from the Fermi level, and states are counted down to −12 eV. A shell may have gaps between its marks, so its centre is a mean and needn't be a level. Weight in a distant band can pull a mark far out, and the centre too.", "In reality the 5f states of Am are much changed by spin–orbit coupling and by correlation, which are left out, so their figures are only a rough guide.", "Densities of states are of both spins, and are converged to about 5%, except beside narrow peaks and in dips. Those at the Fermi level are averaged over about 0.1 eV, so beside a steep edge they take in its tail.", "The rest of the states lies in shells that aren't named, such as most elements' outer s, or in no orbital, as between the atoms. Most metals' empty p shells aren't projected on, so their neighbours' counts and shares take in part of that weight.", "The d shells of Yb and Am are wide enough to take in part of the neighbours' states, so their weight in the filled states and at the Fermi level can be too high.", "These states are calculated without spin–orbit coupling, which would split Yb 4f.", "The remaining notes are on the crystal's structure and ground state.", "Nearly all the compounds of Am from which the hull is built are copies of like elements' compounds, so a missing competing phase is likelier than usual.", "r²SCAN binds trivalent Yb too weakly, by about 0.6 eV for each Yb atom beyond its usual error, and divalent YbCl₂ by 0.4, in our tests against measurement. It also puts Yb's filled 4f levels too high, which narrows the gap of a compound of divalent Yb or closes it.", "A partly filled 5f shell has several states in r²SCAN, and a calculation can end in one that is up to 0.1 eV per atom above the lowest, with another gap and another ranking of the magnetic orders. In our tests against measurement, r²SCAN bound trivalent americium too weakly, by about 0.8 eV for each Am atom, and tetravalent by 0.4. So it can make americium divalent where it really isn't.", "The ground state's moments on americium are the spins alone, without the orbital moments that spin–orbit coupling brings. In trivalent americium, the usual kind, the orbital moment cancels the spin, so americium may really have no moment.", "r²SCAN can give a metal moments that are too large, or that the real one lacks, and can choose the wrong order."], "caution": "The crystal's structure or ground state is in some doubt; see the notes after the results.", "values": {"filled_shells": {"Yb 5d": {"electrons_per_atom": 1.1, "centre_eV": -3.62, "lower_mark_eV": -4.9, "upper_mark_eV": -1.8}, "Yb 4f": {"electrons_per_atom": 13.1, "centre_eV": -1.82, "lower_mark_eV": -2.9, "upper_mark_eV": -0.9}, "Am 6d": {"electrons_per_atom": 1.3, "centre_eV": -4.26, "lower_mark_eV": -5.3, "upper_mark_eV": -2.2}, "Am 5f": {"electrons_per_atom": 5.8, "centre_eV": -1.81, "lower_mark_eV": -3.6, "upper_mark_eV": -0.6}, "O 2p": {"electrons_per_atom": 4.7, "centre_eV": -3.06, "lower_mark_eV": -4.8, "upper_mark_eV": -1.4}}, "states_at_the_fermi_level_per_eV_per_atom": 0.28, "mean_states_per_eV_per_atom_in_ranges_from_the_fermi_level": {"−1.5 to 0 eV": 0.9, "−0.3 to 0 eV": 0.22, "0 to 0.3 eV": 0.33, "0 to 1.5 eV": 0.36}, "shares_at_the_fermi_level_percent": {"Am 5f": 52, "O 2p": 39, "Yb 4f": 4, "Yb 5d": 1, "Am 6d": 1, "the rest": 3}, "states_at_the_fermi_level_per_eV_per_atom_of_its_element": {"Yb 5d": 0.013, "Yb 4f": 0.065, "Am 6d": 0.012, "Am 5f": 0.86, "O 2p": 0.16}}, "structure": {"cell": {"a": 3.789, "c": 17.837}, "sites": [["Yb", "3a", 0, 0, 0], ["Am", "3b", 0, 0, 0.5], ["O", "6c", 0, 0, 0.1299], ["O", "6c", 0, 0, 0.3793]], "relaxed_in": "r²SCAN", "starting_structure": "a guess, made by putting other elements into another crystal's structure, with its cell estimated from like compounds, by learned potentials and a fit to DFT's volumes"}, "ground_state": {"method": "r²SCAN", "program": "our DFT code", "energy_above_hull_meV_per_atom": 0, "magnetic_order": "ferrimagnetic"}, "notes_on_the_results": {"notes": ["Within 1.5 eV of the Fermi level the density of states, per eV and atom and averaged over about 0.1 eV, is highest (2.01) at the lower end of that range. Unaveraged, it is under 0.002, as in a gap or a very light band, from about +0.87 to +1.07 eV.", "The remaining notes are on the crystal's structure and ground state.", "Two compounds that might be among its lowest competing phases, Yb₅Am₅O₁₉ (structure by analogy, space group P1, with 29 atoms in its primitive cell) and Yb₅Am₅O₁₉ (structure by analogy, space group Cm, with 29 atoms in its primitive cell), went uncalculated, so the energy above the hull may be too low.", "r²SCAN puts the filled 5f levels of americium too high and the empty ones too low, which can close a gap, and then makes its magnetic order unreliable. Such salts are usually insulators, so the real crystal may well have a gap."]}, "run_times": {"this_property": ["Our DFT code, r²SCAN single point with density of states (6 atoms, 11×11×11 k-mesh, 20×20×20 k-mesh for the density of states, spin-polarised): 23 s on 16 vCPUs (AMD EPYC)."]}}